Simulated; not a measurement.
{"formula": "LuAg6O8Cl", "space_group": "Fm-3m", "property": "relaxed structure and formation energy", "method": {"name": "r²SCAN", "program": "dft", "known_error": "On oxides and halides in our tests, it missed measured formation enthalpies by 0.07 eV per atom and volumes by 1% on average. Its competing phases and elements may have used any of our builds. Put on one zero, their energies agreed within 0.13 meV per atom in nine of ten, but about one magnetic run in fifty ended in another state."}, "notes": ["A learned potential took the relaxation's first steps, and DFT finished it. No distortion of lower symmetry was looked for, except any that an order of spins or orbitals brings, so the crystal may be unstable against one.", "The hull is built from a list of measured and predicted phases of these elements, in the same method. Most of those were relaxed by a learned potential and then loosely by DFT, which in a few left the potential's cell as it was.", "In our tests the cohesive energies of 22 transition metals missed by 0.4 eV per atom on average, and a compound carries its elements' errors in proportion.", "The states at the Fermi level are averaged over about 0.1 eV.", "Our list of phases has no other structure of this formula, so none was compared."], "caution": "Some of these results are doubtful; see the notes after them.", "values": {"formation_energy_eV_per_atom": -0.797, "energy_above_hull_meV_per_atom": 0, "cohesive_energy_eV_per_atom": 3.64, "band_gap_eV": 0.0, "states_at_fermi_level_per_eV_per_atom": 0.58, "unenhanced_sommerfeld_coefficient_mJ_per_K2_per_mol_of_atoms": 1.36, "density_g_per_cm3": 6.83, "volume_Å3_per_atom": 14.98, "magnetic_order": "none", "dimensions_of_bonding": 3, "is_polar": false, "nearest_neighbours_Å": {"Ag–O": 2.07, "Lu–O": 2.34, "Ag–Cl": 3.49}, "neighbours": {"Ag": "4 O at 2.07 Å, 2 Lu at 3.49 Å, 8 Ag at 3.49 Å and 2 Cl at 3.49 Å", "Lu": "8 O at 2.34 Å [LuO₈ cube]", "Cl": "12 Ag at 3.49 Å", "O": "3 Ag at 2.07 Å and 1 Lu at 2.34 Å"}, "lowest_mixture_of_other_formulas": [{"formula": "AgO", "space_group": "P2_1/c", "share_of_atoms": 0.583, "formation_energy_eV_per_atom": -0.156, "structure_is_from": "the Materials Project"}, {"formula": "Lu3AgO6", "space_group": "P-1", "share_of_atoms": 0.208, "formation_energy_eV_per_atom": -2.93, "structure_is_by_analogy": true}, {"formula": "AgCl", "space_group": "Fm-3m", "share_of_atoms": 0.125, "formation_energy_eV_per_atom": -0.642, "structure_is_from": "the Materials Project"}, {"formula": "O2", "space_group": "C2/m", "share_of_atoms": 0.083, "formation_energy_eV_per_atom": -0.028, "structure_is_from": "the Materials Project"}], "energy_above_that_mixture_meV_per_atom": -13}, "structure": {"cell": {"a": 9.86}, "sites": [["Ag", "24d", 0, 0.25, 0.25], ["Lu", "4a", 0, 0, 0], ["Cl", "4b", 0.5, 0.5, 0.5], ["O", "32f", 0.1373, 0.1373, 0.1373]], "relaxed_in": "r²SCAN", "before_relaxation": {"source": "a guess, made by putting other elements into another crystal's structure, and relaxing or resizing it with learned potentials", "space_group": "Fm-3m", "cell": {"a": 9.866}, "sites": [["Ag", "24d", 0, 0.25, 0.25], ["Lu", "4a", 0, 0, 0], ["Cl", "4b", 0.5, 0.5, 0.5], ["O", "32f", 0.1375, 0.1375, 0.1375]]}}, "notes_on_the_results": {"notes": ["Through its 2 Cl and 4 O, Ag shares edges with 8 Ag and 2 Lu, and corners with 14 Ag (Ag–Cl–Ag 90 to 180°). Through its 8 O, Lu shares edges with 12 Ag.", "The formation energy is relative to fcc Ag, hcp Lu (ferromagnetic in r²SCAN, unlike the real metal; the moments lower that metal by about 25 meV per Lu atom), Cl₂ molecules and O₂ molecules.", "The relaxed crystal is itself among the listed phases, one built by analogy with a form of YCu₆ClO₈.", "No lower state came from starting with parallel or opposed spins.", "By the formula's charges, there are holes on its Ag or its anions, which r²SCAN may spread too far. So the real crystal may have moments or a gap, as most other salts with such holes do in our calculations."]}, "run_times": {"relaxation_and_ground_state": ["The learned potential PET-MAD, first guess at the structure, which DFT may not use (16 atoms): 7 s on 4 vCPUs (AMD EPYC).", "r²SCAN single point, 10 runs (16 atoms): from 10 s (5×5×5 k-mesh, light settings) to 43 s (5×5×5 k-mesh, spin-polarised, light settings) on 4 vCPUs (Intel Xeon), summing to 4.0 min.", "r²SCAN single point, 6 runs (32 atoms, 54 k-points, spin-polarised, light settings): 12 to 44 s each on 16 vCPUs, summing to 2.6 min.", "r²SCAN relaxation, 2 runs (16 atoms): 8 s (6×6×6 k-mesh, 5 steps) and 12 s (7×7×7 k-mesh, 2 steps) on 16 vCPUs (Intel Xeon).", "r²SCAN single point with band energies (16 atoms, 6×6×6 k-mesh, bands at 45 k-points): 12 s on 16 vCPUs (Intel Xeon).", "Together these used 67 vCPU-minutes."]}}